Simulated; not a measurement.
{"formula": "Ag3TaI2F6", "space_group": "C2/m", "property": "refractive index and optical absorption", "method": {"name": "r²SCAN by independent particles, moved to HSE06's gap, without excitons, local fields, phonons or spin–orbit coupling", "program": "dft", "known_error": "In our tests on 54 crystals with direct gaps over 1.2 eV, it missed the refractive index measured below the gap by 3% on average, while Abbe numbers were about a quarter too high, and absorption near the edge was often only half the measured."}, "notes": ["If p, d or f levels of I form a band edge, spin–orbit coupling mixes them, which can brighten a weak or forbidden transition, though not one that parity forbids.", "The onsets share the error of HSE06's gap. In our tests on nine compounds of Cu with an early transition metal, HSE06 was usually too wide, by 0.3 eV on average, and in two such oxides of Ag it was within 0.25.", "The remaining notes are on the crystal's structure and ground state.", "r²SCAN puts Cu's and Ag's filled d levels too high, so such a compound's gap is typically 1 to 2 eV too narrow, and can close."], "structure": {"cell": {"a": 14.233, "b": 7.379, "c": 4.848, "beta": 92.61}, "sites": [["Ag", "2a", 0, 0, 0], ["Ag", "4f", 0.25, 0.25, 0.5], ["Ta", "2d", 0, 0.5, 0.5], ["I", "4i", 0.1883, 0, 0.1265], ["F", "4i", 0.3884, 0, 0.7039], ["F", "8j", 0.0544, 0.3152, 0.732]], "relaxed_in": "r²SCAN", "starting_structure": "a calculated one from the Alexandria database"}, "values": {"refractive_index_at_long_wavelengths": 1.88, "electronic_permittivity": 3.52, "refractive_index_at_589_nm": 1.93, "refractive_index_at_589_nm_by_polarisation": {"at 35° from a": 1.86, "along b": 1.92, "at 38° from c": 2.0}, "birefringence_at_long_wavelengths": 0.118, "birefringence_at_589_nm": 0.133, "abbe_number": 24, "onset_of_direct_absorption_at_1_per_μm_eV": 4.32, "onset_above_band_gap_eV": 0.8, "onset_of_direct_absorption_at_10_per_μm_eV": 4.84, "direct_absorption_at_589_nm_per_μm": 0, "efficiency_of_an_ideal_solar_cell_0.5_μm_thick_by_direct_absorption_percent": 0.1}, "ground_state": {"method": "r²SCAN", "program": "dft", "energy_above_hull_meV_per_atom": 2, "magnetic_order": "none"}, "notes_on_the_results": {"notes": ["Every transition is moved up by 0.76 eV, which makes the least direct gap 3.52 eV, as in HSE06. That is also its band gap.", "The transition across r²SCAN's least direct gap, at Γ, is forbidden or nearly so: its Kane energy 2|p|²/m is under 0.01 eV. The first transition at that point whose mean Kane energy is 1 eV or more lies 1.47 eV higher.", "Direct absorption that is under 1 per μm, but can still matter in a thick piece, begins at the least direct gap of 3.52 eV.", "The polarisations' onsets lie close together: their spread, from where one reaches 1 per μm to where all do, is 0.07 eV.", "Up to 11 eV, the mean ε₂, smoothed by 0.1 eV, has peaks of 4.2 at 6.4 eV, 4.2 at 7.2 eV and 5.9 at 8.8 eV.", "Spin–orbit coupling, which is left out, narrows the band gap by 0.06 eV, but hardly changes the least direct one."]}, "run_times": {"this_property": ["HSE06 single point with band energies (12 atoms, 36 k-points, bands at 4 k-points): 36 s on 16 vCPUs (Intel Xeon).", "r²SCAN single point with independent-particle optics (12 atoms, 64 k-points, 127 bands, k·p interpolation between the k-points): 91 s on 4 vCPUs (Intel Xeon).", "r²SCAN single point with independent-particle optics (12 atoms, 64 k-points, 1 k-point for the optics, 28 empty bands): 23 s on 4 vCPUs (Intel Xeon).", "Together these used 17 vCPU-minutes."]}}